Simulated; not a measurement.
{"formula": "Pb2FePaO8", "space_group": "Cmmm", "property": "Mössbauer parameters", "of": {"nucleus": "57Fe"}, "method": {"name": "r²SCAN", "program": "dft", "known_error": ""}, "notes": ["The parameters are for atoms at rest. Velocities are for the γ ray of 14.41 keV. The splitting has the sign of eQVzz, for the excited level's tabulated quadrupole moment Q of +160 mb (Stone, IAEA, INDC(NDS)-0833, 2021).", "The isomer shift is against α-iron, at room temperature, from the density at the nucleus by a straight line that is fitted to the measured shifts of 37 sites. It puts iron(III) oxides about 0.1 mm/s too high, and high-spin iron(II) salts as much too low. A negative field opposes the moment. The field isn't given as a value for a crystal with a gap, or with O, S, F, Cl or Br, since in high-spin iron(III) salts the functional gives only about 55% of the measured one, and in high-spin iron(II) salts the orbital and dipolar parts, which are left out, can cancel most of it.", "Spin–orbit coupling is left out, which can move the gradients at and beside Pb and Pa. In our tests it moved some heavy elements' by next to nothing, and Bi's in Bi₂Se₃ by over half.", "The gradients are those of the magnetic state, whose order, uneven filling of the orbitals or slight distortion can give a site a gradient or an asymmetry that the structure's symmetry forbids.", "The remaining notes are on the crystal's structure and ground state.", "Few compounds of Pa have been made, so a missing competing phase is likelier than usual.", "r²SCAN can choose the wrong magnetic order, or give one to a crystal that really has none."], "caution": "The crystal's structure or ground state is in some doubt; see the notes after the results.", "structure": {"cell": {"a": 6.982, "b": 7.042, "c": 6.624}, "sites": [["Pb", "4k", 0, 0, 0.237], ["Fe", "2b", 0.5, 0, 0], ["Pa", "2c", 0.5, 0, 0.5], ["O", "4i", 0, 0.2109, 0], ["O", "4j", 0, 0.1898, 0.5], ["O", "8o", 0.3134, 0, 0.2385]], "relaxed_in": "r²SCAN", "starting_structure": "a calculated one from the Alexandria database"}, "values": {"sites": {"Fe": {"isomer_shift_mm_per_s": 0.55, "quadrupole_splitting_mm_per_s": -0.22, "Vzz_1e21_V_per_m2": -1.28, "asymmetry": 0.28, "Vzz_axis": "along c", "contact_hyperfine_field_T": null, "spin_moment_in_atomic_sphere_μB": 3.91}}}, "ground_state": {"method": "r²SCAN", "program": "dft", "energy_above_hull_meV_per_atom": 81, "magnetic_order": "antiferromagnetic"}, "notes_on_the_results": {"notes": ["At Fe the calculation gives a contact hyperfine field of −27.4 T.", "By Löwdin's projections, Fe's d orbitals hold 5.80 electrons, and dxy + dx²−y² − (dxz + dyz)/2 − dz² is −0.01, with z along the axis of Vzz. These counts move charge from anions to cations, so they compare only between sites with like neighbours, and to about 0.03 electron. A positive imbalance makes Vzz more positive, but uneven p orbitals, which aren't counted, often outweigh it.", "The remaining notes are on the crystal's structure and ground state.", "Without a U, the gap in r²SCAN of a compound with moments on an open d shell can be several times too narrow."]}, "run_times": {"this_property": ["r²SCAN single point with electric field gradients (24 atoms, 120 k-points, spin-polarised): 40 s on 16 vCPUs (Intel Xeon).", "r²SCAN single point (24 atoms, 120 k-points, spin-polarised): 40 s on 16 vCPUs (Intel Xeon).", "Together these used 21 vCPU-minutes."]}}